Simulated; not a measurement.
{"series": "elimination from an adsorbed fragment, as the face changes (reaction: SiH₂Cl* → SiH* + HCl(g); crystal: Si; cover of the other sites: H)", "what_changes": "the face", "about": "These values are gathered from the members' own records, and the series may have further members that aren't given here. A pair of members is compared in the methods that have both. The methods disagree on it if two put it in opposite orders, each by more than any stated margin, and it's otherwise too close to tell if one is within that margin. Signs are counted likewise. A percentage is null where the mean size is within the margin. Agreement between methods doesn't show that they're right.", "quantities": [{"quantity": "the barrier from the lowest earlier minimum on the surface to the saddle, in eV", "methods_and_checks": ["Plane-wave PAW DFT on slabs in the DFT code, with no zero-point terms. A learned potential proposed the structures, r²SCAN+rVV10 converged them, and any other method is a single point on those. This sort of step hasn't been checked against measurements. Where 17 of our saddles' energies from the gas were set against experiments, mostly for small molecules on silicon and metals, r²SCAN+rVV10 was off by 0.38 eV on average (70% of their mean size), and too low in 16. On the same structures the error was 0.30 eV (55%) in rev-vdW-DF2, 0.28 eV (51%) in RPBE. RPBE has no dispersion term, so can put a state that dispersion binds, as it does a large adsorbed molecule, far too high. The methods' agreement is therefore also counted without it. A value “on a cluster” is a hybrid's on the slab, corrected to the named method on a cluster that is cut from it, and so isn't independent of that hybrid's."], "members": [{"member": "(001)-2×1, at the two atoms of one dimer (Si–SiH₂Cl and Si–H)", "r²SCAN+rVV10": 2.9, "CCSD(T) on a cluster": 3.17, "HSE06-D3(BJ)": 2.91, "rev-vdW-DF2": 2.66, "RPBE": 2.75, "ωB97M-V": 3.16}, {"member": "(110), at two bonded surface atoms (Si–SiH₂Cl and Si–H)", "r²SCAN+rVV10": 2.75, "CCSD(T) on a cluster": 3.12, "HSE06-D3(BJ)": 2.76, "rev-vdW-DF2": 2.49, "RPBE": 2.53, "ωB97M-V": 3.1}], "agreement": {"margin": 0.03, "all methods but CCSD(T) on a cluster and RPBE": {"on_each_member's_sign": {"agree": 2, "disagree": 0}, "on_each_pair's_order": {"agree": 1, "disagree": 0}}, "all methods": {"on_each_member's_sign": {"agree": 2, "disagree": 0}, "on_each_pair's_order": {"agree": 1, "disagree": 0}}, "HSE06-D3(BJ) against r²SCAN+rVV10": {"on_each_member's_sign": {"agree": 2, "disagree": 0}, "on_each_pair's_order": {"agree": 1, "disagree": 0}, "mean_difference": 0.01, "mean_absolute_difference_as_percent_of_the_mean_size": 0.4, "mean_absolute_difference_in_changes_between_members_as_percent_of_their_mean_size": 0.0}, "rev-vdW-DF2 against r²SCAN+rVV10": {"on_each_member's_sign": {"agree": 2, "disagree": 0}, "on_each_pair's_order": {"agree": 1, "disagree": 0}, "mean_difference": -0.25, "mean_absolute_difference_as_percent_of_the_mean_size": 8.8, "mean_absolute_difference_in_changes_between_members_as_percent_of_their_mean_size": 13.3}, "ωB97M-V against r²SCAN+rVV10": {"on_each_member's_sign": {"agree": 2, "disagree": 0}, "on_each_pair's_order": {"agree": 1, "disagree": 0}, "mean_difference": 0.305, "mean_absolute_difference_as_percent_of_the_mean_size": 10.8, "mean_absolute_difference_in_changes_between_members_as_percent_of_their_mean_size": 60.0}, "CCSD(T) on a cluster against r²SCAN+rVV10": {"on_each_member's_sign": {"agree": 2, "disagree": 0}, "on_each_pair's_order": {"agree": 1, "disagree": 0}, "mean_difference": 0.32, "mean_absolute_difference_as_percent_of_the_mean_size": 11.3, "mean_absolute_difference_in_changes_between_members_as_percent_of_their_mean_size": 66.7}, "RPBE against r²SCAN+rVV10": {"on_each_member's_sign": {"agree": 2, "disagree": 0}, "on_each_pair's_order": {"agree": 1, "disagree": 0}, "mean_difference": -0.185, "mean_absolute_difference_as_percent_of_the_mean_size": 6.5, "mean_absolute_difference_in_changes_between_members_as_percent_of_their_mean_size": 46.7}}}, {"quantity": "the largest rise on the whole way from the reactants to the products, any desorption included, in eV", "methods_and_checks": ["Plane-wave PAW DFT on slabs in the DFT code, with no zero-point terms. A learned potential proposed the structures, r²SCAN+rVV10 converged them, and any other method is a single point on those. This sort of step hasn't been checked against measurements. Where 17 of our saddles' energies from the gas were set against experiments, mostly for small molecules on silicon and metals, r²SCAN+rVV10 was off by 0.38 eV on average (70% of their mean size), and too low in 16. On the same structures the error was 0.30 eV (55%) in rev-vdW-DF2, 0.28 eV (51%) in RPBE. RPBE has no dispersion term, so can put a state that dispersion binds, as it does a large adsorbed molecule, far too high. The methods' agreement is therefore also counted without it. A value “on a cluster” is a hybrid's on the slab, corrected to the named method on a cluster that is cut from it, and so isn't independent of that hybrid's."], "members": [{"member": "(001)-2×1, at the two atoms of one dimer (Si–SiH₂Cl and Si–H)", "r²SCAN+rVV10": 2.9, "CCSD(T) on a cluster": 3.17, "HSE06-D3(BJ)": 2.91, "rev-vdW-DF2": 2.66, "RPBE": 2.75, "ωB97M-V": 3.16}, {"member": "(110), at two bonded surface atoms (Si–SiH₂Cl and Si–H)", "r²SCAN+rVV10": 3.03, "CCSD(T) on a cluster": 3.12, "HSE06-D3(BJ)": 2.96, "rev-vdW-DF2": 2.73, "RPBE": 2.53, "ωB97M-V": 3.1}], "agreement": {"margin": 0.03, "all methods but CCSD(T) on a cluster and RPBE": {"on_each_member's_sign": {"agree": 2, "disagree": 0}, "on_each_pair's_order": {"agree": 0, "disagree": 1}}, "all methods": {"on_each_member's_sign": {"agree": 2, "disagree": 0}, "on_each_pair's_order": {"agree": 0, "disagree": 1}}, "HSE06-D3(BJ) against r²SCAN+rVV10": {"on_each_member's_sign": {"agree": 2, "disagree": 0}, "on_each_pair's_order": {"agree": 1, "disagree": 0}, "mean_difference": -0.03, "mean_absolute_difference_as_percent_of_the_mean_size": 1.3, "mean_absolute_difference_in_changes_between_members_as_percent_of_their_mean_size": 61.5}, "rev-vdW-DF2 against r²SCAN+rVV10": {"on_each_member's_sign": {"agree": 2, "disagree": 0}, "on_each_pair's_order": {"agree": 1, "disagree": 0}, "mean_difference": -0.27, "mean_absolute_difference_as_percent_of_the_mean_size": 9.1, "mean_absolute_difference_in_changes_between_members_as_percent_of_their_mean_size": 46.2}, "ωB97M-V against r²SCAN+rVV10": {"on_each_member's_sign": {"agree": 2, "disagree": 0}, "on_each_pair's_order": {"agree": 0, "disagree": 1}, "mean_difference": 0.165, "mean_absolute_difference_as_percent_of_the_mean_size": 5.6, "mean_absolute_difference_in_changes_between_members_as_percent_of_their_mean_size": 146.2}, "CCSD(T) on a cluster against r²SCAN+rVV10": {"on_each_member's_sign": {"agree": 2, "disagree": 0}, "on_each_pair's_order": {"agree": 0, "disagree": 1}, "mean_difference": 0.18, "mean_absolute_difference_as_percent_of_the_mean_size": 6.1, "mean_absolute_difference_in_changes_between_members_as_percent_of_their_mean_size": 138.5}, "RPBE against r²SCAN+rVV10": {"on_each_member's_sign": {"agree": 2, "disagree": 0}, "on_each_pair's_order": {"agree": 0, "disagree": 1}, "mean_difference": -0.325, "mean_absolute_difference_as_percent_of_the_mean_size": 11.0, "mean_absolute_difference_in_changes_between_members_as_percent_of_their_mean_size": 269.2}}}, {"quantity": "the reaction energy, in eV", "methods_and_checks": ["Plane-wave PAW DFT on slabs in the DFT code, with no zero-point terms. A learned potential proposed the structures, r²SCAN+rVV10 converged them, and any other method is a single point on those. This sort of step hasn't been checked against measurements. Where 17 of our saddles' energies from the gas were set against experiments, mostly for small molecules on silicon and metals, r²SCAN+rVV10 was off by 0.38 eV on average (70% of their mean size), and too low in 16. On the same structures the error was 0.30 eV (55%) in rev-vdW-DF2, 0.28 eV (51%) in RPBE. RPBE has no dispersion term, so can put a state that dispersion binds, as it does a large adsorbed molecule, far too high. The methods' agreement is therefore also counted without it. A value “on a cluster” is a hybrid's on the slab, corrected to the named method on a cluster that is cut from it, and so isn't independent of that hybrid's."], "members": [{"member": "(001)-2×1, at the two atoms of one dimer (Si–SiH₂Cl and Si–H)", "r²SCAN+rVV10": 2.86, "CCSD(T) on a cluster": 2.88, "HSE06-D3(BJ)": 2.78, "rev-vdW-DF2": 2.63, "RPBE": 2.53, "ωB97M-V": 2.85}, {"member": "(110), at two bonded surface atoms (Si–SiH₂Cl and Si–H)", "r²SCAN+rVV10": 2.98, "HSE06-D3(BJ)": 2.93, "rev-vdW-DF2": 2.69, "RPBE": 2.46, "ωB97M-V": 3.08}], "agreement": {"margin": 0.03, "all methods but CCSD(T) on a cluster and RPBE": {"on_each_member's_sign": {"agree": 2, "disagree": 0}, "on_each_pair's_order": {"agree": 1, "disagree": 0}}, "all methods": {"on_each_member's_sign": {"agree": 2, "disagree": 0}, "on_each_pair's_order": {"agree": 0, "disagree": 1}}, "HSE06-D3(BJ) against r²SCAN+rVV10": {"on_each_member's_sign": {"agree": 2, "disagree": 0}, "on_each_pair's_order": {"agree": 1, "disagree": 0}, "mean_difference": -0.065, "mean_absolute_difference_as_percent_of_the_mean_size": 2.2, "mean_absolute_difference_in_changes_between_members_as_percent_of_their_mean_size": 25.0}, "rev-vdW-DF2 against r²SCAN+rVV10": {"on_each_member's_sign": {"agree": 2, "disagree": 0}, "on_each_pair's_order": {"agree": 1, "disagree": 0}, "mean_difference": -0.26, "mean_absolute_difference_as_percent_of_the_mean_size": 8.9, "mean_absolute_difference_in_changes_between_members_as_percent_of_their_mean_size": 50.0}, "ωB97M-V against r²SCAN+rVV10": {"on_each_member's_sign": {"agree": 2, "disagree": 0}, "on_each_pair's_order": {"agree": 1, "disagree": 0}, "mean_difference": 0.045, "mean_absolute_difference_as_percent_of_the_mean_size": 1.9, "mean_absolute_difference_in_changes_between_members_as_percent_of_their_mean_size": 91.7}, "RPBE against r²SCAN+rVV10": {"on_each_member's_sign": {"agree": 2, "disagree": 0}, "on_each_pair's_order": {"agree": 0, "disagree": 1}, "mean_difference": -0.425, "mean_absolute_difference_as_percent_of_the_mean_size": 14.6, "mean_absolute_difference_in_changes_between_members_as_percent_of_their_mean_size": 158.3}}}]}